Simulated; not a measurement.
{"material": "amorphous Nb₀.₉Dy₀.₁O₁.₇₅N₀.₄₄ on 4H-SiC", "family": "amorphous insulators on GaN and silicon carbide", "design": {"channel": "4H-SiC", "host": "Nb", "guest": "Dy", "share": 0.1, "nitrogen": 0.2}, "what": "one cell of amorphous Nb₀.₉Dy₀.₁O₁.₇₅N₀.₄₄", "formula": "Dy3Nb29N14O56", "method": "Quenched from the melt with the learned potential PET-MAD, which also gave the vibrations, and relaxed with its cell in r²SCAN (our DFT code). The gap with vibrations is from one snapshot, so its difference from the gap at rest is noisy. A gap is at Γ. It passes over one filled level for every 20 anions, and up to as many empty ones that are spread over fewer than ten atoms. The optical permittivity is from r²SCAN in VASP.", "check_against_measurements": {"summary": "Barriers for holes were compared with 18 photoemission values from three groups, mostly of simple oxides on GaN. A change of insulator within one group's values was 0.63 eV off, against 1.03 eV for predicting no change, but among the metal oxides alone it was hardly better than predicting no change. Barriers for electrons failed the same check (1.6 eV off, no better than no change), and oxynitrides, the interface's own dipole and the other properties are unchecked.", "properties": {"barrier for holes": {"bar": "missed, with an error in a change of 0.63 eV, where 0.5 was allowed and predicting no change gives 1.03", "least_change_taken_as_resolved": "0.65 eV"}}, "failed": {"barrier for electrons": "an error in a change of 1.63 eV, against a bar of 0.50 and 1.60 for predicting no change"}}, "known_limit": "Against 12 measured cases on GaN and SiC, ten of this method's conduction edges were within about 0.8 eV, as often high as low. MgO's was about 3 eV too low, and that of an oxide of Al and Ti 1.5 eV too high. So a change in the barrier for electrons between insulators was no better than predicting none. Where our DFT code holds a lanthanide's 4f shell in the core, it uses pslibrary's PAW files with an added f projector. That projector was set by agreement with VASP, so a repeat in VASP isn't wholly independent.", "caveats": ["The learned potential treated Dy as Y. DFT has Dy with its 4f shell in the core, so the edges leave out any 4f levels.", "By our own rule, a cell is partly crystallised if its cations' strongest Bragg peak is over half a perfect crystal's. Glassy ones have 0.15 to 0.4 of it, and some lie between.", "The hybrid's gaps of these glasses can miss those of real films by about 2 eV either way. Silica's is 9.9 eV against a measured 8.9 (Afanas'ev and Stesmans, 2000), and MgO's barriers on GaN are 2.3 eV for holes and 0.1 for electrons, against a measured 1.2 and 2.8 (Supardan and colleagues, 2019)."], "quench_ps": 13.8, "partly_crystallised": false, "gap_ev": {"r2scan": 2.685, "hse06": 3.506, "dielectric_dependent_pbe0": 4.024, "dielectric_dependent_pbe0_with_vibrations": 3.646}, "cations": {"Dy": {"anions_around": 6.333, "median_bond_angstrom": 2.295}, "Nb": {"anions_around": 5.276, "median_bond_angstrom": 1.97}}, "largest_force_left_ev_angstrom": 0.049, "structure_from_learned_potential": {"lattice_angstrom": [[12.144, 0.0, 0.0], [0.0, 12.144, 0.0], [0.0, 0.0, 12.144]], "sites_fractional": [["O", 0.0803, 0.0164, 0.0886], ["O", 0.2166, 0.837, 0.4202], ["O", 0.9476, 0.3718, 0.866], ["O", 0.6557, 0.7609, 0.5147], ["Nb", 0.5094, 0.7996, 0.5448], ["Nb", 0.5385, 0.4521, 0.9495], ["N", 0.4514, 0.2659, 0.549], ["Nb", 0.1109, 0.058, 0.6605], ["O", 0.0755, 0.1492, 0.9234], ["N", 0.1232, 0.8528, 0.9075], ["Nb", 0.1606, 0.0053, 0.9393], ["O", 0.5661, 0.7089, 0.2727], ["Nb", 0.966, 0.8252, 0.8382], ["O", 0.2687, 0.5904, 0.8405], ["N", 0.0572, 0.6951, 0.3381], ["Nb", 0.3298, 0.9369, 0.3577], ["Nb", 0.7812, 0.4873, 0.0804], ["Nb", 0.3613, 0.1753, 0.6463], ["N", 0.898, 0.8067, 0.4783], ["Nb", 0.5421, 0.8741, 0.2561], ["O", 0.4073, 0.9191, 0.5957], ["O", 0.2945, 0.0066, 0.008], ["O", 0.0987, 0.7187, 0.5957], ["Dy", 0.7904, 0.6596, 0.5717], ["O", 0.0383, 0.1786, 0.6698], ["O", 0.0326, 0.205, 0.2534], ["O", 0.6746, 0.9372, 0.3067], ["O", 0.1797, 0.3784, 0.8627], ["N", 0.3697, 0.9028, 0.2176], ["N", 0.0823, 0.4884, 0.2597], ["O", 0.6517, 0.2346, 0.662], ["N", 0.6595, 0.4749, 0.2726], ["N", 0.4708, 0.8637, 0.4001], ["Nb", 0.9519, 0.5698, 0.343], ["N", 0.6604, 0.4639, 0.5742], ["O", 0.2987, 0.6314, 0.2112], ["O", 0.2047, 0.0413, 0.7922], ["O", 0.0535, 0.5102, 0.7175], ["O", 0.2457, 0.4775, 0.6353], ["N", 0.0431, 0.9532, 0.5426], ["Nb", 0.299, 0.4453, 0.7858], ["Nb", 0.4399, 0.9351, 0.0495], ["Nb", 0.5112, 0.4086, 0.2737], ["Dy", 0.7487, 0.3925, 0.4229], ["O", 0.5279, 0.0128, 0.1422], ["O", 0.9976, 0.9576, 0.7438], ["O", 0.6115, 0.4259, 0.8137], ["Nb", 0.891, 0.9271, 0.6078], ["O", 0.6091, 0.2939, 0.3626], ["Nb", 0.0578, 0.0518, 0.2325], ["Nb", 0.449, 0.9224, 0.7502], ["O", 0.5634, 0.8357, 0.7018], ["O", 0.6027, 0.0999, 0.4794], ["O", 0.4491, 0.0849, 0.7339], ["O", 0.7938, 0.5848, 0.4044], ["O", 0.6844, 0.6151, 0.1068], ["O", 0.4935, 0.9476, 0.9062], ["O", 0.3878, 0.0816, 0.3898], ["Nb", 0.9992, 0.3544, 0.2154], ["Nb", 0.728, 0.1338, 0.5679], ["O", 0.8441, 0.538, 0.9557], ["O", 0.0876, 0.3381, 0.0735], ["O", 0.8251, 0.5554, 0.7183], ["Dy", 0.4509, 0.6533, 0.113], ["O", 0.5123, 0.596, 0.95], ["O", 0.6637, 0.3963, 0.0329], ["O", 0.8029, 0.9956, 0.481], ["O", 0.9098, 0.3918, 0.3362], ["Nb", 0.0714, 0.8106, 0.4726], ["O", 0.4473, 0.4861, 0.3931], ["O", 0.8793, 0.8688, 0.9393], ["O", 0.1797, 0.0191, 0.3065], ["O", 0.8097, 0.2331, 0.4967], ["O", 0.342, 0.7717, 0.0103], ["O", 0.4251, 0.2785, 0.2882], ["O", 0.8776, 0.3638, 0.1197], ["Nb", 0.5813, 0.3787, 0.6638], ["O", 0.8608, 0.567, 0.2038], ["N", 0.3281, 0.8237, 0.7855], ["Nb", 0.1074, 0.5611, 0.5786], ["N", 0.4242, 0.6672, 0.5535], ["Nb", 0.0674, 0.3008, 0.9287], ["O", 0.2416, 0.1046, 0.5779], ["O", 0.9399, 0.963, 0.2855], ["O", 0.4743, 0.4641, 0.1304], ["O", 0.3078, 0.2825, 0.7322], ["O", 0.4363, 0.4618, 0.6747], ["Nb", 0.7017, 0.6272, 0.263], ["Nb", 0.188, 0.6002, 0.3078], ["Nb", 0.3761, 0.5289, 0.5303], ["Nb", 0.2547, 0.7478, 0.8868], ["O", 0.7982, 0.7622, 0.2782], ["Nb", 0.491, 0.1957, 0.4146], ["O", 0.4027, 0.3971, 0.8962], ["O", 0.9917, 0.6677, 0.8552], ["N", 0.9832, 0.5312, 0.4979], ["O", 0.8673, 0.7971, 0.697], ["O", 0.7993, 0.0401, 0.675], ["Nb", 0.9307, 0.5294, 0.8156], ["O", 0.5322, 0.8129, 0.0997], ["Nb", 0.8213, 0.8904, 0.3575], ["N", 0.2303, 0.5612, 0.4546]]}, "structure_after_r2scan": {"lattice_angstrom": [[12.7, -0.064, -0.256], [-0.064, 11.955, -0.52], [-0.256, -0.52, 11.449]], "sites_fractional": [["O", 0.0804, 0.9939, 0.105], ["O", 0.2042, 0.8415, 0.4233], ["O", 0.9719, 0.3616, 0.8366], ["O", 0.6536, 0.7605, 0.5458], ["Nb", 0.5186, 0.8115, 0.5602], ["Nb", 0.5411, 0.485, 0.9609], ["N", 0.4769, 0.2726, 0.5371], ["Nb", 0.1253, 0.0525, 0.6818], ["O", 0.0938, 0.1231, 0.9275], ["N", 0.1283, 0.8349, 0.9121], ["Nb", 0.1645, 0.9934, 0.9602], ["O", 0.5801, 0.7218, 0.2666], ["Nb", 0.9694, 0.8233, 0.8542], ["O", 0.2629, 0.5757, 0.8724], ["N", 0.0465, 0.6873, 0.3307], ["Nb", 0.3341, 0.9308, 0.3945], ["Nb", 0.7804, 0.4463, 0.0484], ["Nb", 0.3598, 0.1778, 0.5988], ["N", 0.8965, 0.8061, 0.4851], ["Nb", 0.5601, 0.893, 0.2756], ["O", 0.3605, 0.9074, 0.5842], ["O", 0.283, 0.0198, 0.0559], ["O", 0.0943, 0.7302, 0.5986], ["Dy", 0.792, 0.669, 0.5775], ["O", 0.0747, 0.1907, 0.7211], ["O", 0.0371, 0.1952, 0.2617], ["O", 0.7009, 0.9343, 0.2927], ["O", 0.2039, 0.3564, 0.8625], ["N", 0.3725, 0.8614, 0.256], ["N", 0.0678, 0.4717, 0.2398], ["O", 0.6646, 0.2535, 0.6674], ["N", 0.6411, 0.4883, 0.2857], ["N", 0.5027, 0.9016, 0.4297], ["Nb", 0.943, 0.5551, 0.3375], ["N", 0.6524, 0.4744, 0.5672], ["O", 0.2666, 0.626, 0.1867], ["O", 0.2324, 0.0064, 0.7976], ["O", 0.0687, 0.5167, 0.7146], ["O", 0.2563, 0.5271, 0.6463], ["N", 0.0396, 0.9642, 0.5521], ["Nb", 0.3077, 0.4401, 0.7791], ["Nb", 0.4231, 0.9464, 0.0739], ["Nb", 0.5064, 0.4028, 0.2634], ["Dy", 0.7471, 0.3943, 0.4163], ["O", 0.503, 0.0291, 0.2049], ["O", 0.0102, 0.9579, 0.7641], ["O", 0.6079, 0.4707, 0.8163], ["Nb", 0.8986, 0.9392, 0.6222], ["O", 0.6147, 0.2899, 0.3355], ["Nb", 0.0777, 0.0425, 0.2577], ["Nb", 0.3888, 0.934, 0.7479], ["O", 0.5272, 0.8815, 0.7176], ["O", 0.6244, 0.1086, 0.4652], ["O", 0.4165, 0.1062, 0.7176], ["O", 0.8016, 0.5839, 0.4006], ["O", 0.6681, 0.5806, 0.0749], ["O", 0.4468, 0.9735, 0.9234], ["O", 0.3867, 0.0923, 0.4336], ["Nb", 0.9943, 0.3313, 0.1936], ["Nb", 0.7413, 0.1486, 0.5724], ["O", 0.8294, 0.4967, 0.916], ["O", 0.0734, 0.3127, 0.0511], ["O", 0.8504, 0.5309, 0.6763], ["Dy", 0.4261, 0.6789, 0.1435], ["O", 0.4826, 0.6217, 0.9693], ["O", 0.6497, 0.3742, 0.0221], ["O", 0.8131, 0.9977, 0.4838], ["O", 0.8956, 0.3841, 0.3099], ["Nb", 0.0674, 0.8135, 0.4664], ["O", 0.4334, 0.481, 0.3814], ["O", 0.9041, 0.8829, 0.9699], ["O", 0.2074, 0.0274, 0.32], ["O", 0.8166, 0.2443, 0.4984], ["O", 0.3359, 0.7953, 0.0274], ["O", 0.4307, 0.264, 0.2705], ["O", 0.8716, 0.329, 0.0857], ["Nb", 0.5812, 0.3939, 0.6593], ["O", 0.8414, 0.5453, 0.1806], ["N", 0.3216, 0.7969, 0.7807], ["Nb", 0.1155, 0.5708, 0.572], ["N", 0.4258, 0.6825, 0.5377], ["Nb", 0.0834, 0.2792, 0.8873], ["O", 0.2262, 0.0897, 0.5762], ["O", 0.979, 0.9352, 0.3103], ["O", 0.4677, 0.4707, 0.1256], ["O", 0.2935, 0.3035, 0.6675], ["O", 0.4354, 0.4714, 0.664], ["Nb", 0.6985, 0.6192, 0.2378], ["Nb", 0.1685, 0.5919, 0.2899], ["Nb", 0.3718, 0.5424, 0.5255], ["Nb", 0.2547, 0.7353, 0.8965], ["O", 0.8036, 0.7513, 0.2686], ["Nb", 0.509, 0.1905, 0.3961], ["O", 0.4191, 0.4058, 0.8803], ["O", 0.968, 0.6627, 0.8674], ["N", 0.9957, 0.5154, 0.4844], ["O", 0.8638, 0.8113, 0.7115], ["O", 0.8232, 0.0673, 0.6875], ["Nb", 0.939, 0.5164, 0.7979], ["O", 0.5252, 0.8355, 0.1031], ["Nb", 0.8408, 0.8845, 0.3528], ["N", 0.225, 0.5565, 0.4404]]}, "run_times": ["r²SCAN and HSE06 on the channel's crystal in our DFT code (8 atoms): 8 s on 16 vCPUs (Intel Xeon).", "melt, quench and vibrations of the glass with PET-MAD, 6 runs (102 atoms): 1,479 to 1,631 s each on 4 vCPUs (AMD EPYC).", "r²SCAN relaxation of the glass in our DFT code, 6 runs (102 atoms): 227 to 1,073 s each on 16 vCPUs (AMD EPYC, Intel Xeon).", "levels of the glass in our DFT code, once with HSE06 and twice with dielectric-dependent PBE0, 6 runs (102 atoms): 293 to 530 s each on 16 vCPUs (AMD EPYC, Intel Xeon).", "melt and quench of the insulator on the channel with PET-MAD, 10 runs (274 atoms): 668 to 3,452 s each on 16 vCPUs (AMD EPYC, Intel Xeon).", "r²SCAN relaxation of the stack in our DFT code, 10 runs (370 atoms): 207 to 444 s each on 16 vCPUs (AMD EPYC, Intel Xeon)."]}